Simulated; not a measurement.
{"formula": "Sr4Ti3O10", "space_group": "I4/mmm", "property": "quasiparticle band gap", "method": {"name": "G₀W₀ from r²SCAN with the DFT code's correction for the incomplete basis, without phonons or spin–orbit coupling, but for the values that name the coupling", "program": "The DFT code, with the basis correction from", "known_error": "In our tests on 28 compounds of Ti, V or Cr, G₀W₀ from r²SCAN with the basis correction and the self-energy's diagonal alone missed 9 measured band gaps by 0.3 eV on average (by 6% in the median) and by 0.9 at worst, and was too wide in 7 and too narrow in 2. It lay from 0.27 eV below to 2.61 eV above the 19 measured optical gaps, which excitons can lower, and differed from them by 32% in the median. Spin–orbit coupling was included in 24 of those tests."}, "notes": ["For the gap with spin–orbit coupling, each band edge is moved as the coupling moves it in r²SCAN.", "Excitons absorb light below this gap: by some tens of meV in a covalent semiconductor, by up to several tenths of an eV in an oxide, and by 1 to 4 eV where molecular ions or separate groups, such as NO₂⁻ or VO₄³⁻, hold them.", "Coordinates of k are in the reciprocal axes of the conventional cell."], "values": {"band_gap_eV": 3.48, "gap_type": "indirect", "valence_top_at": "zone-boundary point k = (0.5, 0.5, 0)", "conduction_bottom_at": "Γ", "least_direct_gap_eV": 3.9, "least_direct_gap_at": "Γ", "numerical_error_eV": 0.25, "quasiparticle_weight_at_valence_top": 0.74, "quasiparticle_weight_at_conduction_bottom": 0.75, "gap_between_the_same_states_in_r²SCAN_eV": 2.26, "gap_between_the_same_states_with_bare_exchange_eV": 14.4, "band_gap_with_spin_orbit_eV": 3.48, "least_direct_gap_with_spin_orbit_eV": 3.88}, "measured": ["Measured on Sr4Ti3O10 (I4/mmm): band gap 3.39 eV (film, 49.3 nm, in the basal plane, ellipsometry and reflectivity)."], "structure": {"cell": {"a": 3.905, "c": 28.146}, "sites": [["Sr", "4e", 0, 0, 0.2976], ["Sr", "4e", 0, 0, 0.4315], ["Ti", "2a", 0, 0, 0], ["Ti", "4e", 0, 0, 0.1401], ["O", "4c", 0, 0.5, 0], ["O", "4e", 0, 0, 0.0694], ["O", "4e", 0, 0, 0.2093], ["O", "8g", 0, 0.5, 0.1389]], "relaxed_in": "r²SCAN", "starting_structure": "a calculated one from the Materials Project"}, "ground_state": {"method": "r²SCAN", "program": "dft", "energy_above_hull_meV_per_atom": 0, "band_gap_eV": 2.26, "magnetic_order": "none"}, "notes_on_the_results": {"notes": ["On 49 k-points, with the screening and the empty bands cut off at 100 eV, G₀W₀'s gap is an unconverged 3.54 eV between the final edge states. Extrapolating the mesh, from 25 and 49 points, changes that by −0.04 eV. The DFT code's own correction for the incomplete basis, taken from two further runs on that finer mesh, one without it and one with it and with the program's own choice of bands and screening cutoff, changes it by −0.02 eV. An edge lies between the mesh's points, where the correction is interpolated. The numerical error is about ±0.25 eV, mostly from the basis. The basis's share of that error isn't measured for this crystal, but is taken as 40% of the correction, and at least 0.25 eV.", "The compact d levels of Ti converge very slowly with the basis in GW, so where they form a band edge, the gap rests on the DFT code's correction for that basis, and may be off by a few tenths of an eV. Its accuracy isn't established for Ti, where the error may be larger.", "Spin–orbit coupling changes r²SCAN's gap by under 0.02 eV.", "As is usual, this G₀W₀ takes only the self-energy's diagonal, and linearises the quasiparticle equation. The weights Z are from the runs without the basis correction.", "The DFT code gives the quasiparticle levels and their correction for the basis, and our own scripts extrapolate them in k-points and interpolate them onto a denser mesh of k-points."]}, "run_times": {"this_property": ["G₀W₀@r²SCAN quasiparticle energies with their ground state (17 atoms, 25 k-points, 555 bands, 100 eV screening cutoff): 4.9 min on 4 vCPUs (AMD EPYC).", "G₀W₀@r²SCAN quasiparticle energies with their ground state (17 atoms, 49 k-points, 555 bands, 100 eV screening cutoff): 12 min on 16 vCPUs (AMD EPYC).", "r²SCAN single point with band energies (17 atoms, 49 k-points, bands at 15 k-points): 8 s on 4 vCPUs (AMD EPYC).", "G₀W₀@r²SCAN quasiparticle energies without the basis correction, with their ground state (17 atoms, 49 k-points, 555 bands, 100 eV screening cutoff): 3.5 min on 4 vCPUs (Intel Xeon).", "G₀W₀@r²SCAN quasiparticle energies with the basis correction, with their ground state (17 atoms, 49 k-points, 383 bands, 100 eV screening cutoff): 3.5 min on 4 vCPUs (Intel Xeon).", "r²SCAN+SOC single point with band energies (17 atoms, 49 k-points, with a search for the band edges): 2.4 min on 16 vCPUs (Intel Xeon).", "Together these used 4.5 vCPU-hours."]}}